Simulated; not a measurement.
{"formula": "C8H9BrOS", "space_group": "P-1", "property": "Bader charges", "method": {"name": "r²SCAN+rVV10, with Bader's analysis of the density", "program": "our DFT code", "known_error": "In our tests on over 100 crystals, our DFT code's and VASP's mean charges of an element differed by 0.01 e in the median, and by about 0.3 e at most, in perchlorates, where our DFT code's match a calculation with all the electrons."}, "notes": ["Sites are numbered by element in the order of the structure's list, and are given only where an element's atoms differ by 0.05 e or more.", "A Bader charge is not an oxidation state: in a salt it's usually smaller, and in an alloy it also counts how the atoms share the space.", "Our own script averages the atoms' charges, and gives any maximum of the density on a bond between two like atoms of a non-metal or metalloid to those atoms.", "The remaining notes are on the crystal's structure and ground state.", "In a crystal of molecules, the gap in r²SCAN+rVV10 was typically 35 to 45% narrower than by G₀W₀ in our tests."], "values": {"mean_charges_e": {"C": 0.08, "H": 0.07, "O": -1.05, "S": -0.05, "Br": -0.18}, "charges_of_unlike_sites_e": {"C1": -0.08, "C2": -0.1, "C3": -0.08, "C4": 0.49, "C5": 0.47, "C6": 0.01, "C7": -0.01, "C8": -0.08}, "mean_basin_volumes_Å3": {"C": 8.7, "H": 6.2, "O": 13.6, "S": 27.8, "Br": 34.0}}, "structure": {"cell": {"a": 6.374, "b": 7.519, "c": 8.589, "alpha": 82.34, "beta": 89.38, "gamma": 81.07}, "sites": [["C", "2i", 0.0061, 0.2754, 0.1578], ["C", "2i", 0.0447, 0.2544, 0.4644], ["C", "2i", 0.1046, 0.1756, 0.0538], ["C", "2i", 0.137, 0.2216, 0.3077], ["C", "2i", 0.2962, 0.0625, 0.1391], ["C", "2i", 0.3526, 0.2975, 0.2848], ["C", "2i", 0.4593, 0.1943, 0.1548], ["C", "2i", 0.4664, 0.255, 0.4426], ["H", "2i", -0.0438, 0.1478, 0.5141], ["H", "2i", 0.0619, 0.616, 0.548], ["H", "2i", 0.0736, 0.1846, 0.9292], ["H", "2i", 0.1254, 0.6141, 0.8606], ["H", "2i", 0.3607, 0.9335, 0.1004], ["H", "2i", 0.3864, 0.8818, 0.8055], ["H", "2i", 0.425, 0.6502, 0.5414], ["H", "2i", 0.4786, 0.2826, 0.0462], ["H", "2i", 0.443, 0.8817, 0.5468], ["O", "2i", 0.2212, 0.0341, 0.2984], ["S", "2i", 0.2653, 0.2661, 0.5961], ["Br", "2i", 0.2963, 0.5648, 0.2246]], "relaxed_in": "r²SCAN+rVV10", "starting_structure": "a measured one from the Crystallography Open Database"}, "ground_state": {"method": "r²SCAN+rVV10", "program": "our DFT code", "energy_above_hull_meV_per_atom": 235, "magnetic_order": "none"}, "notes_on_the_results": {"notes": ["The remaining notes are on the crystal's structure and ground state.", "Its volume ends 7% smaller than in the measured structure from which it began. The calculation leaves out thermal and zero-point expansion."]}, "run_times": {"this_property": ["Our DFT code, r²SCAN+rVV10 single point with Bader charges (40 atoms, 96 k-points): 22 s on 16 vCPUs (AMD EPYC)."]}}